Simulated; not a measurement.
{"formula": "NiS2", "space_group": "P2_1/c", "property": "plasma frequency and Fermi velocity", "method": {"name": "r²SCAN+rVV10", "program": "The DFT code and BoltzTraP2 26.3.1", "known_error": "In our tests on 28 metals, its plasma frequencies missed the measured ones by 13% in the median and were mostly too high, most of all in the magnets Fe and FeSn, at 1.7 and 2.6 times the measured."}, "notes": ["BoltzTraP2 interpolated the bands from 1534 irreducible k-points. The sums over the Fermi surface are at 300 K, without spin–orbit coupling. The plasma frequency is Drude's, unscreened. All electrons are taken to have one mean free path λ, which isn't calculated. Correlations that make electrons heavier are left out."], "caution": "Some of these results are doubtful; see the notes after them.", "structure": {"cell": {"a": 3.913, "b": 5.227, "c": 5.32, "beta": 114.83}, "sites": [["Ni", "2a", 0, 0, 0], ["S", "4e", 0.1593, 0.1171, 0.6713]], "relaxed_in": "r²SCAN+rVV10", "starting_structure": "a calculated one from the Alexandria database"}, "values": {"plasma_frequency_eV": 0.28, "rms_fermi_velocity_1e5_m_per_s": 1.35, "resistivity_times_mean_free_path_1e-16_ohm_m2": 940, "lowest_plasma_frequency_eV": 0.26, "highest_plasma_frequency_eV": 0.31, "resistivity_times_mean_free_path_along_best_axis_1e-16_ohm_m2": 812, "resistivity_times_mean_free_path_along_worst_axis_1e-16_ohm_m2": null}, "ground_state": {"method": "r²SCAN+rVV10", "program": "dft", "energy_above_hull_meV_per_atom": 109, "magnetic_order": "none"}, "notes_on_the_results": {"notes": ["The plasma frequency is 0.31 eV at 3° from the normal to the bc plane and 0.26 across that direction, with a root mean square of 0.28. On their own k-mesh, these sums have 0.027 states per eV and atom at the Fermi level.", "The resistivity times λ is 812 × 10⁻¹⁶ Ω m² at 5° from the normal to the bc plane and 1000 across that direction, with a harmonic mean of 940. A product of over 999 isn't given as a value, since it is only rough, and the k-mesh's noise can make it far too low.", "In this method it has few carriers, whose number rests on a slight overlap of the bands, so these figures are only rough.", "The remaining notes are on the crystal's structure and ground state.", "The crystal lies 109 meV per atom above another structure of this formula, a measured one (COD 9008392) in space group Pa-3.", "The ground state's bands, in r²SCAN+rVV10, touch or overlap only slightly, and that functional can close a real gap."]}, "run_times": {"this_property": ["r²SCAN+rVV10 single point with band energies, 5 runs (6 atoms, 240 k-points): from 6 s (bands at 224 k-points) to 15 s (bands at 1,534 k-points) on 16 vCPUs (AMD EPYC), summing to 42 s.", "BoltzTraP2, band interpolation and Boltzmann transport, 3 runs (6 atoms, 3 bands): from 3 s (224 irreducible k-points) to 11 s (1,534 irreducible k-points) on 4 vCPUs (AMD EPYC), summing to 18 s.", "Together these used 12 vCPU-minutes."]}}